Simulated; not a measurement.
{"molecule": "NbH", "what": "How niobium monohydride ionises, takes up an electron and breaks into ions, in the gas", "formula": "HNb", "about": "Each species is calculated as one molecule in vacuum, in its lowest form found. Molecules are chosen to fill series, and some have never been made.", "series": ["The ions of MH, in the gas", "The ions of NbX, in the gas", "The ions of NbHₙ, in the gas", "Ions by the loss of H from MH, in the gas", "Ions by the loss of X from NbX, in the gas", "Ions by the loss of H from NbHₙ, in the gas"], "method": {"program": "PySCF 2.15.1, with density fitting. Our own code converges most of its orbitals, by direct minimisation, moves the atoms, and does some of its sums in a faster order.", "structures": "Relaxed in ωB97X-D3(BJ) and def2-TZVP (def2-SVP on C and H past 12 atoms), with core potentials beyond Kr, and with diffuse s and p functions for an anion. Differences of its forces gave the harmonic vibrations. Hirshfeld's charges and spins rest on spherical, spin-restricted Hartree–Fock atoms in their ground configurations, with fractional fillings.", "search": "A neutral's shapes, conformers and spins were searched with the learned potential OrbMol-v2, and then with DFT. Each ion was relaxed in its likely spins, first in def2-SVP, from the neutral's structure, from forms that the potential proposed and, with up to 8 atoms, from stretched and bent ones. It's the lowest form that any start reached, even if its bonds changed. Other isomers weren't searched for, and may lie lower.", "energies": "Differences of single points on those structures, with all electrons and scalar relativity (X2C), in x2c-TZVPPall with diffuse s, p and d functions (on H, x2c-TZVPall with a diffuse s). Each electronic state is the lowest found in ωB97X-D3(BJ), and the other methods start from it. Open shells are unrestricted, and so is a singlet where that was found to lower it. The main method is ωB97M-V, whose VV10 term is added after convergence, and B2GP-PLYP is a double hybrid. Each species has the spin that is lowest in ωB97M-V, unless all three other functionals put another lower. PBE0, and r²SCAN more so, tend to spread a hole or an extra electron too widely, which makes such ions too stable. An anion counts only if it holds its electron, in ωB97M-V and at its own structure, since the energy of one that doesn't depends on the basis.", "CCSD(T)": "On BHandHLYP's determinant of the same state, in x2c-QZVPPall with diffuse s to f functions (on H, x2c-TZVPPall with diffuse s and p). The empty orbitals are cut to the natural ones with fillings over about 10⁻⁴, and MP2 adds the rest. The valence is correlated, with the outer core of groups 1 to 12 and the filled d shell of groups 13 and 14. It isn't extrapolated to a complete basis.", "shared_terms": "Every method's value includes the same spin–orbit shift, from two-component X2C with Boettger's screening, in a split-valence basis, with 30% exact and 70% non-collinear Slater exchange, whose spin part is scaled where a transition metal's spin would otherwise change. In tests that scaling itself lowered a state by up to 0.14 eV (2% of an ionisation energy), and which states had it isn't recorded. The shift can also miss much of a degenerate level's lowering, which matters most in small radicals of heavy metals. Adiabatic values and thresholds are for 0 K, with the same unscaled zero-point energies. Vertical ones have none. An affinity is positive where the anion lies below the neutral."}, "checks_against_measurements": ["On 24 measured vertical ionisation energies of transition metals' compounds (d⁰ and d¹⁰ halides and oxides, metallocenes and two carbonyls), ωB97M-V is off by a mean of 0.22 eV (2.3%), which passes the limit of 5% that was set beforehand, as do its trends. It had no case like this one, so this counts as unchecked.", "On 23 measured adiabatic ionisation energies of transition metals' compounds (small oxides, carbonyls, Cp compounds and three monofluorides), ωB97M-V is off by a mean of 0.22 eV (2.9%), which passes the limit of 5% that was set beforehand, as do its trends. It had no case like this one, so this counts as unchecked.", "On 36 measured adiabatic electron affinities of transition metals' compounds (mostly oxides and carbonyls, with only two halides), ωB97M-V is off by a mean of 0.20 eV (9.8%), which passes the limit of 12% that was set beforehand, as do its trends. It had no case like this one, so this counts as unchecked.", "On 14 measured vertical detachment energies (two thirds of them of metal halides' closed-shell anions), ωB97M-V is off by a mean of 0.13 eV (2.7%), but that is too few to judge. It gave no value for 1 more. Its mean signed error is -2.0%, and its largest is 0.22 eV. Its differences between related molecules are 17% off, and 5 of the 5 that are clearly not zero have the right sign. The other methods' mean errors are PBE0-D3(BJ) 11.1% on 14, r²SCAN-D4 15.0% on 14, B2GP-PLYP-D3(BJ) 5.4% on 14, CCSD(T) 1.2% on 14.", "On 16 measured thresholds of dissociative ionisation (of halomethanes, three hydrides and three carbonyls), ωB97M-V is off by a mean of 0.25 eV (2.1%), which passes the limit of 3% that was set beforehand, as do its trends. It had no case like this one, so this counts as unchecked.", "Vertical affinities and the other thresholds have no check of their own."], "check_of_the_search": "120 of these molecules, of up to 25 atoms, were drawn at random and calculated again from other starts, with twice the search. Of 63 main-group ones, 59 kept their ionisation energies and adiabatic affinity within 0.05 eV (about 0.5% of an ionisation energy), and in 1 a value changed by over 0.2 eV or only one search found the ion. Of 57 with a transition metal, 54 kept their ionisation energies and adiabatic affinity within 0.05 eV (about 0.5% of an ionisation energy), and in none a value changed by over 0.2 eV or only one search found the ion.", "check_in_a_second_code": "Psi4 1.11 repeated ωB97M-V's single points for 56 small molecules drawn at random, from its own first guess and with no search for the electronic state. Of 99 adiabatic ionisation energies and affinities, 88 agree within 0.02 eV (about 0.2% of an ionisation energy, or 1% of an affinity), and 9 differ by over 0.1 eV. In 8 of those Psi4's total energies are the higher, as they would be if it stopped in a higher state. The median difference is 0.3 meV. ", "doubts": ["One determinant may give only part of the spin–orbit lowering of the free Nb⁺, so thresholds that produce it may be too high.", "One determinant may give only part of the spin–orbit lowering of the free Nb⁻, so thresholds that produce it may be too high.", "Some of these results are doubtful; see the notes after them."], "ionisation": {"vertical_ionisation_energy": {"eV": {"ωB97M-V": 6.93, "PBE0-D3(BJ)": 7.15, "r²SCAN-D4": 7.27, "B2GP-PLYP-D3(BJ)": 6.99, "CCSD(T)": 7.05}, "agreement": "They agree on its sign, and span 0.34 eV (5% of ωB97M-V's).", "of_which_eV": {"spin–orbit": 0.0}}, "adiabatic_ionisation_energy": {"eV": {"ωB97M-V": 6.92, "PBE0-D3(BJ)": 7.14, "r²SCAN-D4": 7.26, "B2GP-PLYP-D3(BJ)": 6.98, "CCSD(T)": 7.05}, "agreement": "They agree on its sign, and span 0.34 eV (5% of ωB97M-V's).", "of_which_eV": {"zero-point": 0.01, "spin–orbit": 0.0}}, "the_ion's_relaxation_from_the_neutral's_structure_in_ωB97M-V_eV": -0.02, "the_orbital_that_is_emptied_in_ωB97M-V": {"percent_on": {"Nb 5s": 68, "Nb 4d": 27, "beyond the free atoms' filled and partly filled shells": 4}, "rms_radius_Å": 1.9, "without_that_electron_it_is_a": "quartet"}}, "attachment": {"vertical_electron_affinity": {"eV": {"ωB97M-V": 0.7, "PBE0-D3(BJ)": 0.52, "r²SCAN-D4": 0.52, "B2GP-PLYP-D3(BJ)": 0.6, "CCSD(T)": 0.82}, "agreement": "They agree on its sign, and span 0.30 eV (43% of ωB97M-V's).", "of_which_eV": {"spin–orbit": 0.03}}, "adiabatic_electron_affinity": {"eV": {"ωB97M-V": 0.72, "PBE0-D3(BJ)": 0.53, "r²SCAN-D4": 0.53, "B2GP-PLYP-D3(BJ)": 0.62, "CCSD(T)": 0.84}, "agreement": "They agree on its sign, and span 0.31 eV (43% of ωB97M-V's).", "of_which_eV": {"zero-point": 0.01, "spin–orbit": 0.04}}, "anion's_vertical_detachment_energy": {"eV": {"ωB97M-V": 0.72, "PBE0-D3(BJ)": 0.53, "r²SCAN-D4": 0.53, "B2GP-PLYP-D3(BJ)": 0.62, "CCSD(T)": 0.84}, "agreement": "They agree on its sign, and span 0.31 eV (43% of ωB97M-V's).", "of_which_eV": {"spin–orbit": 0.03}}, "the_ion's_relaxation_from_the_neutral's_structure_in_ωB97M-V_eV": 0.0, "the_extra_electron's_orbital_in_the_relaxed_anion_in_ωB97M-V": {"percent_on": {"Nb 5s": 75, "Nb 4d": 9, "H 1s": 5, "beyond the free atoms' filled and partly filled shells": 11}, "rms_radius_Å": 2.8, "without_that_electron_it_is_a": "quintet"}}, "breaking": {"a_threshold_is": "The least energy that an electron has to bring, for two parts at rest in their lowest forms. An ion can appear later than that, since no barrier or rate of breaking is calculated, and attachment happens only at the molecule's resonances, which aren't calculated either. A negative threshold means that the step gives out energy. To break a bond into neutrals or an ion pair, an electron usually has to excite the molecule first, which can take several eV more than the energy given. Only the breaks that are listed were calculated, and another, such as one within a ligand or the loss of H2 or HX, may need less.", "breaks": [{"parts": [{"species": "Nb", "name": "niobium atom", "spins": {"Nb": "sextet", "Nb⁺": "quintet", "Nb⁻": "quintet"}, "in_ωB97M-V_eV": {"adiabatic ionisation energy": 6.59, "adiabatic electron affinity": 0.7}}, {"species": "H", "name": "hydrogen atom", "spins": {"H": "doublet", "H⁺": "singlet", "H⁻": "singlet"}, "in_ωB97M-V_eV": {"adiabatic ionisation energy": 13.45, "adiabatic electron affinity": 0.76}}], "thresholds": [{"bond dissociation energy at 0 K": "NbH → Nb + H", "eV": {"ωB97M-V": 2.67, "PBE0-D3(BJ)": 2.55, "r²SCAN-D4": 2.6, "B2GP-PLYP-D3(BJ)": 2.66, "CCSD(T)": 2.69}, "agreement": "They agree on its sign, and span 0.14 eV (5% of ωB97M-V's).", "of_which_eV": {"zero-point": -0.1, "spin–orbit": 0.01}}, {"dissociative ionisation": "e⁻ + NbH → Nb⁺ + H + 2 e⁻", "eV": {"ωB97M-V": 9.25, "PBE0-D3(BJ)": 9.42, "r²SCAN-D4": 9.67, "B2GP-PLYP-D3(BJ)": 9.32, "CCSD(T)": 9.45}, "agreement": "They agree on its sign, and span 0.42 eV (5% of ωB97M-V's).", "of_which_eV": {"zero-point": -0.1, "spin–orbit": 0.0}, "dissociation_energy_of_NbH⁺_into_these_in_ωB97M-V_eV": 2.33}, {"dissociative ionisation": "e⁻ + NbH → Nb + H⁺ + 2 e⁻", "eV": {"ωB97M-V": 16.12, "PBE0-D3(BJ)": 16.19, "r²SCAN-D4": 16.21, "B2GP-PLYP-D3(BJ)": 16.23, "CCSD(T)": 16.29}, "agreement": "They agree on its sign, and span 0.17 eV (1% of ωB97M-V's).", "of_which_eV": {"zero-point": -0.1, "spin–orbit": 0.01}, "dissociation_energy_of_NbH⁺_into_these_in_ωB97M-V_eV": 9.19}, {"dissociative attachment": "e⁻ + NbH → Nb⁻ + H", "eV": {"ωB97M-V": 1.96, "PBE0-D3(BJ)": 2.06, "r²SCAN-D4": 2.13, "B2GP-PLYP-D3(BJ)": 1.98, "CCSD(T)": 1.84}, "agreement": "They agree on its sign, and span 0.29 eV (15% of ωB97M-V's).", "of_which_eV": {"zero-point": -0.1, "spin–orbit": 0.01}, "dissociation_energy_of_NbH⁻_into_these_in_ωB97M-V_eV": 2.68}, {"dissociative attachment": "e⁻ + NbH → Nb + H⁻", "eV": {"ωB97M-V": 1.9, "PBE0-D3(BJ)": 1.96, "r²SCAN-D4": 1.92, "B2GP-PLYP-D3(BJ)": 2.15, "CCSD(T)": 1.97}, "agreement": "They agree on its sign, and span 0.25 eV (13% of ωB97M-V's).", "of_which_eV": {"zero-point": -0.1, "spin–orbit": 0.01}, "dissociation_energy_of_NbH⁻_into_these_in_ωB97M-V_eV": 2.62}, {"ion pair": "e⁻ + NbH → Nb⁺ + H⁻ + e⁻", "eV": {"ωB97M-V": 8.49, "PBE0-D3(BJ)": 8.84, "r²SCAN-D4": 9.0, "B2GP-PLYP-D3(BJ)": 8.81, "CCSD(T)": 8.73}, "agreement": "They agree on its sign, and span 0.51 eV (6% of ωB97M-V's).", "of_which_eV": {"zero-point": -0.1, "spin–orbit": 0.0}}]}], "notes": ["In ωB97M-V the lowest dissociative ionisation here is e⁻ + NbH → Nb⁺ + H + 2 e⁻, at 9.25 eV. It's the lowest in the other methods too.", "In ωB97M-V the lowest dissociative attachment here is e⁻ + NbH → Nb + H⁻, at 1.90 eV. Another is lower in B2GP-PLYP-D3(BJ) and CCSD(T)."]}, "structures": [{"species": "NbH", "spin": "quintet", "⟨S²⟩_in_ωB97M-V": 6.01, "spins_relaxed": ["singlet", "triplet", "quintet"], "starts_relaxed": {"by the learned potential": 30, "by DFT": 9}, "in_ωB97X-D3(BJ)": {"parts": [{"part": "Nb", "count": 1, "Hirshfeld_charge_e": 0.22, "Hirshfeld_spin": 3.96}, {"part": "H", "count": 1, "distances_Å": {"Nb–H": 1.781}, "Hirshfeld_charge_e": -0.22, "Hirshfeld_spin": 0.04}], "zero_point_energy_eV": 0.105, "harmonic_wavenumbers_cm⁻¹": "1691", "atoms_Å": "Nb 0.000 0.000 0.000; H -0.898 -1.521 -0.226"}}, {"species": "NbH⁺", "spin": "quartet", "⟨S²⟩_in_ωB97M-V": 3.76, "spins_relaxed": ["doublet", "quartet", "sextet"], "starts_relaxed": {"by DFT": 9}, "in_ωB97X-D3(BJ)": {"parts": [{"part": "Nb", "count": 1, "Hirshfeld_charge_e": 1.13, "Hirshfeld_spin": 2.97}, {"part": "H", "count": 1, "distances_Å": {"Nb–H": 1.726}, "Hirshfeld_charge_e": -0.13, "Hirshfeld_spin": 0.03}], "zero_point_energy_eV": 0.116, "harmonic_wavenumbers_cm⁻¹": "1878", "atoms_Å": "Nb 0.000 0.000 0.000; H -0.905 -1.451 -0.232"}}, {"species": "NbH⁻", "spin": "quartet", "⟨S²⟩_in_ωB97M-V": 3.85, "spins_relaxed": ["doublet", "quartet", "sextet"], "electronic_energies_of_other_low_spins_over_this_one_eV": {"sextet": {"ωB97M-V": 0.14, "PBE0-D3(BJ)": -0.17, "r²SCAN-D4": -0.25, "B2GP-PLYP-D3(BJ)": 0.15}}, "starts_relaxed": {"by DFT": 12}, "in_ωB97X-D3(BJ)": {"parts": [{"part": "Nb", "count": 1, "Hirshfeld_charge_e": -0.71, "Hirshfeld_spin": 2.97}, {"part": "H", "count": 1, "distances_Å": {"Nb–H": 1.835}, "Hirshfeld_charge_e": -0.29, "Hirshfeld_spin": 0.03}], "zero_point_energy_eV": 0.09, "harmonic_wavenumbers_cm⁻¹": "1457", "atoms_Å": "Nb 0.000 0.000 0.000; H -0.939 -1.562 -0.221"}}], "notes_on_the_results": {"doubts": ["The methods disagree on the spin of NbH⁻: the sextet is lower in PBE0-D3(BJ) and r²SCAN-D4, by up to 0.25 eV. The relaxed NbH⁻ is taken as the quartet in every method.", "In the reference determinant of B2GP-PLYP-D3(BJ), NbH⁻ is a mixture of spins (⟨S²⟩ is 4.09, against 3.75 for a pure quartet), which makes B2GP-PLYP-D3(BJ) less sure.", "In the reference determinant of B2GP-PLYP-D3(BJ), NbH⁻ at the neutral's structure is a mixture of spins (⟨S²⟩ is 4.09, against 3.75 for a pure quartet), which makes B2GP-PLYP-D3(BJ) less sure."]}, "run_times": ["search over shapes, conformers and spins, with the learned potential OrbMol-v2 (2 atoms): 9 s on 4 vCPUs (AMD EPYC).", "ωB97X-D3(BJ) relaxations of a neutral species, with its vibrations, and its single points in four functionals and with spin–orbit coupling, and its ions at that structure, its Hartree–Fock orbitals and its dipole in small fields, in PySCF, 3 runs (1 to 2 atoms): 6 to 148 s each on 4 vCPUs (AMD EPYC).", "CCSD(T) in a quadruple-zeta basis, in PySCF, 9 runs (1 to 2 atoms): 4 to 42 s each on 4 vCPUs (AMD EPYC, Intel Xeon).", "ωB97X-D3(BJ) relaxations of a cation, with its vibrations, and its single points in four functionals and with spin–orbit coupling, in PySCF, 3 runs (1 to 2 atoms): 4 to 91 s each on 4 vCPUs (AMD EPYC).", "ωB97X-D3(BJ) relaxations of an anion, with its vibrations, and its single points in four functionals and with spin–orbit coupling, in PySCF, 3 runs (1 to 2 atoms): 4 to 145 s each on 4 vCPUs (AMD EPYC)."]}